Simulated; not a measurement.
{"formula": "CaV0.625Zr0.375O3", "space_group": "Pnma", "property": "random alloy", "of": {"alloy": "CaV1-xZrxO3", "x": 0.375}, "method": {"name": "r²SCAN+U (U = 1 eV on V) on a special quasirandom cell of 80 atoms, at 0 K and without the entropy of mixing; the gap is HSE06's without spin–orbit coupling, from that cell's highest filled level to its lowest empty one", "program": "The DFT code, and icet 4.0 for the arrangement", "known_error": "In our tests on seven magnetic oxides of Ti or V, HSE06's gap was 0.9 to 2.2 eV wider than the measured one."}, "notes": ["The gap is that of one small arrangement, whose outermost levels may lie on a few atoms, so it can differ in a larger cell.", "HSE06 can hold up the moments of an open d shell, and open a false gap in a compound that is really a metal, or make a real gap far too wide.", "r²SCAN+U can choose the wrong magnetic order for an end member, or give one to a crystal that really has none.", "The distances are means over each shared site's 6 nearest atoms."], "caution": "Some of these results are doubtful; see the notes after them.", "structure": {"cell": {"a": 5.517, "b": 7.767, "c": 5.425}, "sites": [["Ca", "4c", 0.0439, 0.25, 0.4916], [{"V": 0.625, "Zr": 0.375}, "4a", 0, 0, 0], ["O", "4c", 0.4731, 0.25, 0.5839], ["O", "8d", 0.2106, 0.5439, 0.6985]], "relaxed_in": "r²SCAN+U", "starting_structure": "one between the relaxed CaVO3 and CaZrO3, both begun in the structure of CaVO3, which is a calculated one from the Materials Project"}, "values": {"band_gap_eV": 2.47, "mixing_energy_meV_per_atom": 23.9, "interaction_parameter_eV_per_shared_site": 0.51, "formation_energy_eV_per_atom": -3.197, "net_spin_moment_μB_per_atom": null, "mean_sizes_of_spin_moments_in_atomic_spheres_μB": {"V": 0.77}, "density_g_per_cm3": 4.4, "volume_Å3_per_atom": 11.62, "volume_above_vegards_law_percent": 0.7, "mean_nearest_neighbour_distances_Å": {"V–O": 1.95, "Zr–O": 2.08}}, "ground_state": {"method": "r²SCAN+U", "program": "dft", "energy_above_hull_meV_per_atom": 26}, "notes_on_the_results": {"notes": ["The cell's spins were started in the antiferromagnetic order that was found for CaVO3, with its ions' orbitals filled as in the end members. No other start was tried, so a lower state may exist, and a real alloy's spins may be disordered. The mixing energy is taken from each end member's own lowest state, which for CaZrO3 has no moments.", "The cell's net moment of 0.03 μB per atom doesn't count as a value, since it depends on how this one arrangement shares the atoms between the two directions of spin.", "A U can give moments to a compound with one d electron that really has none, as it does the metal SrVO₃, and VO₂, whose ions really pair. An end member here has similarly small moments, so the alloy's values may share that doubt.", "The structure is the supercell's average, in CaVO3's symmetry, and the atoms lie up to 0.22 Å from its sites. A learned potential took the relaxation's first steps, and DFT finished it.", "The formation energy is relative to fcc Ca, V's fitted energy, ω-Zr (not its usual form) and O₂'s fitted energy."]}, "run_times": {"this_property": ["r²SCAN+U single point, 5 runs (20 atoms): from 13 s (150 k-points, light settings) to 21 s (36 k-points, spin-polarised) on 4 vCPUs (AMD EPYC), summing to 77 s.", "r²SCAN+U single point, 22 runs (spin-polarised): from 10 s (20 atoms, 192 k-points, light settings) to 60 s (40 atoms, 96 k-points, light settings) on 16 vCPUs, summing to 9.4 min.", "r²SCAN+U search for the lowest filling of the orbitals, 2 runs (20 atoms, 18 k-points, spin-polarised, light settings): 15 s to 5.1 min each on 4 vCPUs (AMD EPYC).", "r²SCAN+U relaxation, 2 runs (20 atoms, spin-polarised): 18 s (96 k-points, 10 steps) and 42 s (200 k-points, 8 steps) on 16 vCPUs (AMD EPYC).", "r²SCAN+U single point with band energies, 3 runs (20 atoms, 200 k-points, spin-polarised): from 16 s (bands at 10 k-points) to 32 s (bands at 181 k-points) on 16 vCPUs (AMD EPYC), summing to 73 s.", "The learned potential PET-MAD, first guess at the structure, which DFT may not use (20 atoms): 12 s on 4 vCPUs (AMD EPYC).", "r²SCAN single point, 3 runs (20 atoms): from 14 s (36 k-points, spin-polarised) to 17 s (150 k-points) on 4 vCPUs (AMD EPYC), summing to 46 s.", "r²SCAN relaxation, 2 runs (20 atoms): 14 s (36 k-points, 4 steps) and 16 s (24 k-points, 6 steps) on 4 vCPUs (AMD EPYC).", "r²SCAN single point with band energies, 2 runs (20 atoms, 150 k-points): 9 s (bands at 15 k-points) and 12 s (bands at 72 k-points) on 16 vCPUs (AMD EPYC).", "The learned potential PET-OMat, relaxations of the shaken end members, with the choice of their supercell (80 atoms): 44 s on 4 vCPUs (AMD EPYC).", "icet and the learned potential PET-OMat, search for a special quasirandom structure, and its relaxation to start DFT from (80 atoms): 67 s on 4 vCPUs (AMD EPYC).", "r²SCAN+U relaxation, unconverged (80 atoms, 3×3×3 k-mesh, spin-polarised, 6 steps): 58 min on 16 vCPUs (AMD EPYC).", "r²SCAN+U relaxation (80 atoms, 3×3×3 k-mesh, spin-polarised, 8 steps): 10 min on 16 vCPUs (AMD EPYC).", "r²SCAN+U single point (80 atoms, 48 k-points, spin-polarised): 32 min on 16 vCPUs (AMD EPYC).", "r²SCAN+U single point with band energies, 2 runs (80 atoms, 48 k-points, spin-polarised): 37 min (bands at 30 k-points) and 56 min (bands at 120 k-points) on 16 vCPUs (AMD EPYC).", "HSE06 single point with band energies (80 atoms, 8 k-points, bands at 1 k-point, spin-polarised): 3.6 min on 32 vCPUs (AMD EPYC).", "Together these used 57 vCPU-hours.", "Its runs, timed or not, include those on its pure end members."]}}